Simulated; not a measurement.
{"formula": "Cu2SnS3", "space_group": "Cc", "property": "surface energy and work function", "of": {"face": "(0 0 1)", "terminations": ["2 S, with S at 0.12 Å beneath it as cut", "2 Cu, with Sn at 0.11 Å beneath it as cut"]}, "method": {"name": "r²SCAN on a slab", "program": "dft", "known_error": "In our r²SCAN tests, work functions were 0.2 eV too low on average and up to 0.7 (37 faces of 16 crystals), and five elements' mean surface energies within 21% of measurement; compounds' are untested."}, "notes": ["The surface stress is rough: in our test on one face of a metal, it went from 0.8 to 1.9 N/m with the mesh and the thickness.", "The cut breaks 5.2 Cu–S (2.29 to 2.30 Å) and 2.6 Sn–S (2.51 Å) bonds per nm², for the two new faces together.", "The slab's two sides differ, so its energy and stress are their means, and any pair of numbers is in the order of the terminations.", "The slab is bare and stoichiometric. A learned potential (PET-OMat) chose its cut and starting positions, from which r²SCAN relaxed it, with its middle held. A reconstruction may have been missed, and no other thickness was tried.", "The values leave out spin–orbit coupling.", "The remaining notes are on the crystal's structure and ground state.", "r²SCAN puts Cu's and Ag's filled d levels too high, so such a compound's gap is typically 0.6 to 1.1 eV too narrow, and can close."], "caution": "Some of these results are doubtful; see the notes after them.", "structure": {"cell": {"a": 6.642, "b": 11.503, "c": 6.664, "beta": 109.65}, "sites": [["Cu", "4a", 0, 0.0816, 0], ["Cu", "4a", 0.0091, 0.2478, 0.4991], ["Sn", "4a", 0.0205, 0.4071, 0.0164], ["S", "4a", 0.3707, 0.0904, 0.1166], ["S", "4a", 0.3752, 0.2608, 0.6348], ["S", "4a", 0.4056, 0.4154, 0.135]], "relaxed_in": "r²SCAN", "starting_structure": "a measured one from the Crystallography Open Database", "slab": {"atoms": 24, "thickness_A": 12.6, "surface_cell": {"a": 6.64, "b": 6.64, "gamma": 120.0}}}, "values": {"mean_surface_energy_J_per_m2": 0.33, "work_function_eV": [6.07, 4.46], "mean_tensile_surface_stress_averaged_over_directions_N_per_m": 0.6, "outer_atoms_move_out_from_slab_middle_A": [{"S": -0.09}, {"Cu": -0.68}]}, "ground_state": {"method": "r²SCAN", "program": "dft", "energy_above_hull_meV_per_atom": 19, "magnetic_order": "none"}, "notes_on_the_results": {"notes": ["The atoms of so soft a crystal can stay where the learned potential left them, with forces under the limit, so the outer atoms' moves are unsure."]}, "run_times": {"this_property": ["The learned potential PET-OMat, first guess at the structure, which DFT may not use (12 atoms): 10 s on 4 vCPUs (AMD EPYC).", "The learned potential PET-OMat, screening and relaxations of candidate slabs, 3 runs (at most 112 atoms): from 60 s (1 face) to 5.7 min (14 faces) on 16 vCPUs (AMD EPYC), summing to 8.0 min.", "r²SCAN relaxation in a fixed cell, 4 runs (cell with vacuum, 5 steps): from 2.9 min (24 atoms, 36 k-points) to 11 min (48 atoms, 18 k-points) on 16 vCPUs, summing to 25 min.", "r²SCAN single point, 8 runs: from 32 s (12 atoms, 891 k-points) to 5.8 min (48 atoms, 45 k-points, cell with vacuum) on 16 vCPUs, summing to 19 min.", "r²SCAN single point with band energies, 2 runs (cell with vacuum): 4.0 min (24 atoms, 81 k-points, bands at 20 k-points) and 17 min (48 atoms, 45 k-points, bands at 17 k-points) on 16 vCPUs (AMD EPYC).", "Together these used 19 vCPU-hours.", "These runs were for 4 cuts of its faces together."]}}